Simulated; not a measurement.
{"formula": "MgHg2Se2S", "space_group": "Cmc2_1", "property": "spin–orbit splittings at the band edges", "method": {"name": "r²SCAN with spin–orbit coupling", "program": "dft", "known_error": "In our tests on 11 semiconductors with no atom heavier than tellurium, r²SCAN's split-off energies were typically 5% under the measured ones (in Carrier and Wei, arXiv:cond-mat/0403409), while its gaps are usually too narrow, and its spin splittings have had only one test against measurement (Sakano et al., arXiv:1205.3005)."}, "notes": ["The bands, and so the gap, were made self-consistent with spin–orbit coupling, with no atom moved.", "The remaining notes are on the crystal's structure and ground state.", "Without spin–orbit coupling, a narrow gap in r²SCAN+rVV10 of a compound of Sb, Te, Hg or Tl can be too wide as well as too narrow."], "values": {"r²SCAN_gap_without_the_coupling_eV": 0.81, "r²SCAN_gap_with_the_coupling_eV": 0.76, "valence_top_at": "Γ", "conduction_bottom_at": "Γ", "valence_split_off_energy_eV": 0.2, "valence_spin_splitting_meV": 0, "valence_spin_splitting_coefficient_α_eV_Å": 0.17, "conduction_spin_splitting_meV": 0, "conduction_spin_splitting_coefficient_α_eV_Å": 0.09}, "structure": {"cell": {"a": 12.689, "b": 7.304, "c": 6.915}, "sites": [["Mg", "4a", 0, 0.1529, 0], ["Hg", "8b", 0.1619, 0.3232, 0.4789], ["Se", "8b", 0.1591, 0.3288, 0.8652], ["S", "4a", 0, 0.1498, 0.3524]], "relaxed_in": "r²SCAN+rVV10", "starting_structure": "a calculated one from the Alexandria database"}, "ground_state": {"method": "r²SCAN+rVV10", "program": "dft", "energy_above_hull_meV_per_atom": 85, "magnetic_order": "none"}, "notes_on_the_results": {"notes": ["Without the coupling, the valence edge at Γ has three levels within 166 meV. With it, the second pair of levels there lies 62 meV lower than the first, and the third 272 meV lower. That fits one threefold level which the crystal field has split, with a split-off energy of 201 meV, though the levels' orbitals weren't examined.", "Without the coupling, the conduction edge isn't a threefold level that lies clear of the other bands, so it gets no split-off energy.", "Spins at the valence edge: the band's two branches lie within 1 meV of each other. Near Γ they part by 2αk, with a linear coefficient α of 0.17 eV Å along [1 0 0], 0.14 along [0 1 0], and next to nothing at right angles to both. The spins circle round the point at right angles to k, in Rashba's pattern. Their component along any one axis makes up at most 63% of their squared length, with each direction of k weighted by its splitting squared. But the spin–orbit field that splits the branches keeps less to one axis than the spins do, since they follow it more fully along some axes than along others. The field's share, which is the largest α² over the sum of α² along α's three principal axes, is 60%, and counts as the overall share. Rashba's pattern makes up 98% of the spins' squared length, with the same weights.", "Spins at the conduction edge: the band's two branches lie within 1 meV of each other. Near Γ they part by 2αk, with a linear coefficient α of 0.09 eV Å along [1 0 0], under 0.05 along [0 1 0], and next to nothing at right angles to both. The spins mix Rashba's pattern with Dresselhaus's. Their component along any one axis makes up at most 87% of their squared length, with each direction of k weighted by its splitting squared. Rashba's pattern makes up 84% of the spins' squared length, with the same weights."]}, "run_times": {"this_property": ["r²SCAN single point, 2 runs (12 atoms): 12 s (36 k-points) and 21 s (120 k-points) on 4 vCPUs.", "r²SCAN single point with band energies, 2 runs (12 atoms, 72 k-points): 14 s (bands at 4 k-points) and 34 s (bands at 84 k-points) on 4 vCPUs (AMD EPYC).", "r²SCAN+SOC single point with band energies (12 atoms, 60 k-points, with a search for the band edges over many further k-points): 80 s on 16 vCPUs (AMD EPYC).", "Together these used 27 vCPU-minutes."]}}